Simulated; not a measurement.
{"formula": "Ga2S3", "space_group": "Cc", "property": "pair of antisites", "of": {"defect": "Ga and S on each other's sites", "charge": 0}, "method": {"name": "r²SCAN supercell, relaxed in a fixed cell", "program": "dft", "known_error": "It wasn't checked against measurement; in seven tests a larger cell changed it by up to 0.34 eV, and may change it by more where the two atoms aren't neighbours or leave their sites."}, "notes": ["Only the neutral defect was calculated, though in a crystal with a gap a charged one may cost less.", "An element's sites are numbered in the order in which the structure lists them.", "The remaining notes are on the crystal's structure and ground state.", "The gap in r²SCAN is typically 20 to 30% too narrow, by our tests."], "values": {"energy_to_exchange_two_nearby_atoms_eV": null}, "structure": {"cell": {"a": 11.254, "b": 6.458, "c": 7.059, "beta": 121.07}, "sites": [["Ga", "4a", 0, 0.0664, 0], ["Ga", "4a", 0.1591, 0.4023, 0.4903], ["S", "4a", 0.0303, 0.4128, 0.1076], ["S", "4a", 0.2021, 0.0893, 0.6343], ["S", "4a", 0.3631, 0.413, 0.117]], "relaxed_in": "r²SCAN", "starting_structure": "a measured one from the Crystallography Open Database"}, "ground_state": {"method": "r²SCAN", "program": "dft", "energy_above_hull_meV_per_atom": 0, "magnetic_order": "none"}, "notes_on_the_results": {"notes": ["Its energy isn't settled. Of the 29 atoms over 5.1 Å away, it moves 1 by more than the 0.5 Å that is allowed. The largest such move is Ga's 1.06 Å, so the supercell may be too small for it, or the crystal unstable. In a supercell of 60 atoms that repeats every 11.3 Å, the calculation gave 3.18 eV for the exchange of Ga1–S2 (2.20 Å). A lone swap's energy in this crystal may be very different, so nothing here counts as a value. A learned potential (PET-OMat) gave DFT its first guess."]}, "run_times": {"this_property": ["The learned potential PET-OMat, relaxations of a supercell with an antisite pair, 2 runs (60 atoms): 63 s (8 defect positions) and 63 s (4 defect positions) on 16 vCPUs.", "r²SCAN relaxation in a fixed cell, 11 runs (60 atoms, 5 k-points): from 86 s (4 steps) to 9.8 min (29 steps) on 16 vCPUs (AMD EPYC), summing to 48 min.", "r²SCAN single point, 20 runs (60 atoms): from 41 s (18 k-points) to 2.3 min (5 k-points, spin-polarised) on 16 vCPUs (AMD EPYC), summing to 26 min.", "r²SCAN single point, 2 runs (10 atoms): 3 s (30 k-points) and 7 s (108 k-points) on 4 vCPUs (AMD EPYC).", "Together these used 20 vCPU-hours.", "Its runs, timed or not, include those on the perfect crystal."]}}